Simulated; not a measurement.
{"title": "Cl* + H* → HCl(g), at two neighbouring rebonded atoms at a step's foot (Si–Cl and Si–H) on Si(001)-2×1 with rebonded SB steps", "sort": "recombinative desorption", "process": "epitaxy on Si from the vapour, or its doping, pretreatment or contamination", "equation": "Cl* + H* → HCl(g)", "surface": "Si(001)-2×1 with rebonded SB steps: a strip of the top layer, three dimers long, that repeats every eight surface spacings. The steps cross its dimer rows, and the lower terrace's first atoms are bonded to their edges. It is clean but for the reacting site. The site is two neighbouring rebonded atoms at a step's foot (Si and Si), of which the first bears Cl and the second H. In the equation, * marks a group on the surface.", "series": [{"series": "recombinative desorption, as the face changes (reaction: Cl* + H* → HCl(g); crystal: Si; cover of the other sites: none)", "what_changes": "the face", "here": "(001)-2×1 with rebonded SB steps, at two neighbouring rebonded atoms at a step's foot (Si–Cl and Si–H)"}, {"series": "recombinative desorption, as the reaction changes (crystal: Si; face: (001)-2×1 with rebonded SB steps; cover of the other sites: none; site: two neighbouring rebonded atoms at a step's foot)", "what_changes": "the reaction", "here": "Cl* + H* → HCl(g), at two neighbouring rebonded atoms at a step's foot (Si–Cl and Si–H)"}, {"series": "recombinative desorption, as the cover of the other sites changes (reaction: Cl* + H* → HCl(g); crystal: Si; face: (001)-2×1 with rebonded SB steps; at two neighbouring rebonded atoms at a step's foot (Si–Cl and Si–H))", "what_changes": "the cover of the other sites", "here": "none"}, {"series": "recombinative desorption, as the site changes (reaction: Cl* + H* → HCl(g); crystal: Si; face: (001)-2×1 with rebonded SB steps; cover of the other sites: none)", "what_changes": "the site", "here": "at two neighbouring rebonded atoms at a step's foot (Si–Cl and Si–H)"}, {"series": "recombinative desorption, as the site's atoms change (reaction: Cl* + H* → HCl(g); crystal: Si; face: (001)-2×1 with rebonded SB steps; cover of the other sites: none; site: two neighbouring rebonded atoms at a step's foot)", "what_changes": "the site's atoms", "here": "at two neighbouring rebonded atoms at a step's foot (Si–Cl and Si–H)"}], "method": {"slab": "The slab has 7 atomic layers, and was built at the bulk's r²SCAN+rVV10 lattice constants. Its lowest two layers are held, as is the underside's ending of H. The top's reconstruction and cover were chosen, and weren't tested against others. For this record DFT relaxed all but the 128 held atoms of the slab's 270 (Si₂₀₄H₆₅Cl), in a periodic cell of 15.37 by 30.75 Å at 90° (4.73 nm²) that is 22.5 Å high.", "dft": "Plane-wave PAW DFT in our DFT code, with a cutoff of 510 eV (around which the plane waves fade out), the single k-point (0.25, 0.25), Gaussian smearing of 0.02 eV and a dipole correction. Each gas is one molecule in a box, at the same cutoff. Structures were converged on r²SCAN+rVV10's own forces, to 0.03 eV/Å unless a doubt says otherwise, by our optimiser, in which a learned potential only chooses the next point. Each energy is then a single point with a search for lower electronic states, magnetic ones included. The values in HSE06-D3(BJ), rev-vdW-DF2 and RPBE are such single points on r²SCAN+rVV10's structures, and not those methods' own minima or saddles. RPBE has no dispersion term, so can put a state that dispersion binds, as it does a large adsorbed molecule, far too high.", "search": "Paths were searched with the potential PET-MAD (PET-MAD-S 1.6, learned from r²SCAN without spin), with D3(BJ) added. From 1 choice of reacting atoms it relaxed 80 poses with the bonds half made, tried to climb from 1 of them to saddles, and drove the bonds from 10 other starts, and found 10 paths, repeats included. One of the lowest paths was then tried in DFT. A lower path, or another reaction altogether, may exist.", "zero_point_terms": "They are harmonic, from the vibrations of 9 atoms at and around the reacting bonds, with all the others held. Each is for r²SCAN+rVV10's own states, and needn't suit a method whose value is between others."}, "known_errors": ["This sort of step missed our check against measurements. Against 6 measured barriers to the desorption of H₂ from Si, Ge and diamond, and of HCl and HBr from Ge, with zero-point terms added and the lowest of our mechanisms for each, r²SCAN+rVV10 was off by 0.33 eV on average (15% of their mean size), and too high in 4. On the same structures the error was 0.34 eV (15%) in HSE06-D3(BJ), 0.43 eV (19%) in rev-vdW-DF2, 0.49 eV (21%) in RPBE. Of 8 differences over 0.3 eV between those cases, r²SCAN+rVV10 had the right sign in 8, and was off by 0.63 eV (39%) on average. Most of the references rest on desorption peaks with an assumed prefactor, and are uncertain by about 15%. The largest misses, on diamond, are each for one mechanism. ", "In 94 random steps of this kind, a second search with two to four times the tries found a path more than 0.1 eV lower, or one with no barrier, in 6, where barriers averaged 1.0 eV. Six slower ones hadn't ended, and neither search can find a mechanism that wasn't among its routes.", "On our structures, mostly of non-metals, VASP's single points repeated 133 of r²SCAN+rVV10's barriers to 0.008 eV on average (1% of their mean size), and 159 reaction energies to 0.012 eV (1%). A finer k-mesh moved such values by under 0.01 eV on average (under 1%), and by 0.17 eV at most.", "Energies are electronic ones, extrapolated to no smearing, with no zero-point, thermal or entropy terms and no spin–orbit coupling. They hold for this slab and coverage, and the slab's size wasn't varied for this case."], "doubts": ["Some of these results are doubtful; see the notes after them."], "reacting_bonds": {"site_and_mechanism": "the two groups join and leave", "bonds_to_form": ["Cl270–H269"], "bonds_to_break": ["Si24–H269"], "bonds_free_to_break_or_stay": ["Si23–Cl270"]}, "outcome": "No saddle was found. The atoms were dragged into the product's bonding, and fell out of it when they were let go. So as far as it was followed, the step needs only the rise to the products apart. The rest of the way to the gas wasn't calculated.", "values": [{"quantity": "rise with no saddle, with further reactions", "definition": "The energy of the products apart less that of the surface before the step. r²SCAN+rVV10 found no saddle on the way. The other methods didn't test for one. It isn't that of the equation as written, since other bonds have changed too (in the surface after the step, Si2–Si57 parted).", "eV": {"r²SCAN+rVV10": 3.14, "HSE06-D3(BJ)": 3.08, "rev-vdW-DF2": 2.84, "RPBE": 2.52}, "agreement": "The slab's 3 methods with dispersion span 0.30 eV, or 10% of r²SCAN+rVV10's value.", "zero_point_term_to_add_eV": {"r²SCAN+rVV10": -0.09}}, {"quantity": "reaction energy, with further reactions", "definition": "The energy of the products apart less that of the surface before the step. It's negative where the step releases energy. The surface after is the lowest of 3 relaxed forms. It isn't that of the equation as written, since other bonds have changed too (in the surface after the step, Si2–Si57 parted).", "eV": {"r²SCAN+rVV10": 3.14, "HSE06-D3(BJ)": 3.08, "rev-vdW-DF2": 2.84, "RPBE": 2.52}, "agreement": "The slab's 3 methods with dispersion agree on the sign, and span 0.30 eV, or 10% of r²SCAN+rVV10's value. RPBE, without dispersion, has the same sign as r²SCAN+rVV10.", "zero_point_term_to_add_eV": {"r²SCAN+rVV10": -0.09}}], "notes": ["HSE06-D3(BJ)'s values are less sure, since the program warned of the surface before the step and the surface after the step (dispersion reference change)."], "states": {"about": "All of these are r²SCAN+rVV10's, unless a key names another method. An atom's number is its place in the cell, and a bonded neighbour is any atom within about 1.3 times the sum of the covalent radii, which at a saddle can be a mere contact. Energies count from the surface before the step, with any arriving gas far away. Stiff vibrations are the harmonic ones above 1300 cm⁻¹, of the atoms around the reacting bonds alone. Bader's charges are left out where their basins were doubtful, and on a slab with covalent bonds between like atoms, where their signs can mislead. Löwdin's are on another scale, and are too positive by the electrons that their orbitals miss, as their mean shows. Atoms' moments are Hirshfeld's. A slab's gap and edges are those of the whole thin slab at its k-points, surface states and underside included, so they aren't the material's own. Those points omit Γ, so they can overstate even the slab's gap, and serve only to compare states. Where a molecule has no bound empty level, its LUMO is a state of its box. The dipole is the whole cell's, and is positive where its positive end is on top.", "in_order": [{"state": "the surface before the step", "is": "a minimum", "energy_eV": 0.0, "lengths_Å": {"Cl270–H269": 3.82, "Si24–H269": 1.49, "Si23–Cl270": 2.08}, "stiff_vibrations_per_cm": [2172], "bonded_neighbours_Å": {"Si23": "Cl270 2.08, Si55 2.37, Si54 2.39, Si27 2.50", "Si24": "H269 1.49, Si55 2.39, Si56 2.40, Si28 2.49", "H269": "Si24 1.49", "Cl270": "Si23 2.08"}, "loewdin_charges_e": {"Si23": 0.4, "Si24": 0.18, "H269": -0.03, "Cl270": -0.23, "mean of all atoms": 0.04}, "moments_muB": {"cell": 0.0, "Si21": -0.24, "Si22": 0.17, "Si8": -0.15, "Si7": 0.12}, "gap_eV": {"r²SCAN+rVV10": 0.37, "HSE06-D3(BJ)": 0.68}, "band_edges_from_the_vacuum_eV": {"r²SCAN+rVV10": {"highest_filled": -5.07, "lowest_empty": -4.7}, "HSE06-D3(BJ)": {"highest_filled": -5.18, "lowest_empty": -4.5}}, "dipole_e_Å": -0.4}, {"state": "the path's start", "is": "a minimum", "energy_eV": 0.0, "lengths_Å": {"Cl270–H269": 3.81, "Si24–H269": 1.49, "Si23–Cl270": 2.08}}, {"state": "the path's end", "is": "no minimum, but the point to which the atoms were dragged", "energy_eV": 3.05, "lengths_Å": {"Cl270–H269": 1.28, "Si24–H269": 3.63, "Si23–Cl270": 4.01}}, {"state": "the surface after the step", "is": "a minimum", "bonded_neighbours_Å": {"Si23": "Si55 2.41, Si54 2.42, Si27 2.52", "Si24": "Si56 2.35, Si55 2.35, Si28 2.47"}, "loewdin_charges_e": {"Si23": -0.1, "Si24": 0.2, "mean of all atoms": 0.04}, "gap_eV": {"r²SCAN+rVV10": 0.39, "HSE06-D3(BJ)": 0.66}, "band_edges_from_the_vacuum_eV": {"r²SCAN+rVV10": {"highest_filled": -5.06, "lowest_empty": -4.66}, "HSE06-D3(BJ)": {"highest_filled": -5.15, "lowest_empty": -4.49}}, "dipole_e_Å": -0.39, "other_bonds_since_the_reactants": "Si1–Si57, Si9–Si69 and Si11–Si71 formed, and Si2–Si57, Si10–Si69 and Si12–Si71 parted"}, {"state": "the leaving gas", "is": "a molecule of HCl", "lengths_Å": {"Cl270–H269": 1.28}, "stiff_vibrations_per_cm": [2975], "bonded_neighbours_Å": {"H269": "Cl270 1.28", "Cl270": "H269 1.28"}, "loewdin_charges_e": {"H269": 0.28, "Cl270": -0.19, "mean of all atoms": 0.05}, "homo_lumo_gap_eV": {"r²SCAN+rVV10": 7.77, "HSE06-D3(BJ)": 8.29}}]}, "structures": {"about": "Positions in Å of the reacting groups and the atoms that hold them, with the vacuum along +z. The slab is periodic in its plane, so two bonded atoms may be printed a cell apart. The minima and saddles are r²SCAN+rVV10's.", "the path's start": "Si23 7.70 10.49 13.67; Si24 11.52 10.62 13.73; Si27 7.72 12.98 13.58; Si28 11.46 13.10 13.58; Si54 5.70 9.83 12.53; Si55 9.64 9.80 12.49; Si56 13.43 9.83 12.52; H269 11.52 10.09 15.13; Cl270 7.75 9.79 15.63", "the surface after the step": "Si23 7.72 10.44 13.99; Si24 11.54 10.70 13.35; Si27 7.73 12.93 13.62; Si28 11.50 13.16 13.57; Si54 5.88 9.81 12.55; Si55 9.53 9.79 12.54; Si56 13.56 9.81 12.55"}, "notes_on_the_results": {"doubts": ["Each slab's structure was made without spin, and wasn't made again where a single point found a lower state, to keep the steps buckled. ", "By the surface after the step, Si1–Si57, Si9–Si69 and Si11–Si71 formed, and Si2–Si57, Si10–Si69 and Si12–Si71 parted too. The equation doesn't show that, and the energies include it.", "The single point of the surface before the step has a force of 0.12 eV/Å, where the run that made its structure had 0.01. That run had no spin, and the single point has moments.", "The single point of the path's start has a force of 0.12 eV/Å, where the run that made its structure had 0.01. That run had no spin, and the single point has moments."]}, "run_times": ["relaxations with the learned potential PET-MAD and D3(BJ) (270 atoms): 106 s on 8 vCPUs (AMD EPYC).", "r²SCAN+rVV10 relaxation in our DFT code, with the learned potential PET-MAD choosing the steps, 6 runs (268 to 270 atoms): 216 to 831 s each on 16 vCPUs (AMD EPYC).", "a run of our DFT code that needed more memory, 10 runs (268 to 270 atoms): 98 to 849 s each on 16 vCPUs (AMD EPYC, AMD EPYC 9R45, Intel Xeon).", "r²SCAN+rVV10 single point in our DFT code, with a search for lower electronic states, 8 runs (268 to 270 atoms): 574 to 2,343 s each on 32 vCPUs (AMD EPYC, AMD EPYC 9755, Intel Xeon).", "search for the step's paths with the learned potential PET-MAD and D3(BJ) (270 atoms): 1,392 s on 16 vCPUs (AMD EPYC).", "r²SCAN+rVV10 search for saddles and their ends in our DFT code, with the learned potential PET-MAD choosing the steps (270 atoms): 4,104 s on 16 vCPUs (Intel Xeon).", "r²SCAN+rVV10 relaxation of a molecule in our DFT code, with the learned potential PET-MAD choosing the steps (2 atoms): 35 s on 8 vCPUs (Intel Xeon).", "r²SCAN+rVV10 single point of a molecule in our DFT code, with a search for lower electronic states (2 atoms): 13 s on 8 vCPUs (AMD EPYC).", "rev-vdW-DF2 single point of a molecule in our DFT code, with a search for lower electronic states (2 atoms): 24 s on 8 vCPUs (Intel Xeon).", "RPBE single point of a molecule in our DFT code, with a search for lower electronic states (2 atoms): 8 s on 8 vCPUs (Intel Xeon).", "HSE06-D3(BJ) single point of a molecule in our DFT code, with a search for lower electronic states (2 atoms): 17 s on 8 vCPUs (Intel Xeon).", "rev-vdW-DF2 single point in our DFT code, with a search for lower electronic states (270 atoms): 655 s on 32 vCPUs (AMD EPYC 9755).", "RPBE single point in our DFT code, with a search for lower electronic states, 2 runs (268 to 270 atoms): 319 to 600 s each on 16 vCPUs (AMD EPYC, Intel Xeon).", "HSE06-D3(BJ) single point in our DFT code, with a search for lower electronic states, 2 runs (268 to 270 atoms): 2,402 to 4,801 s each on 32 vCPUs (AMD EPYC 9755).", "rev-vdW-DF2 single point in our DFT code, with a search for lower electronic states (268 atoms): 363 s on 16 vCPUs (AMD EPYC).", "r²SCAN+rVV10 force constants by finite differences in our DFT code, 2 runs (268 to 270 atoms): 1,619 to 1,968 s each on 16 vCPUs (AMD EPYC 9R45, Intel Xeon).", "r²SCAN+rVV10 force constants by finite differences in our DFT code (2 atoms): 36 s on 8 vCPUs (Intel Xeon)."]}